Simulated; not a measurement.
{"formula": "CaCO3", "space_group": "R-3c", "property": "permittivity and refractive index", "units": {}, "notes": ["The starting structure is a measured one from the Crystallography Open Database, with 10 atoms in the primitive cell.", "A method without structure_from relaxed the crystal itself. Its time sums all of its runs on this crystal, with any search of magnetic orders. A method with structure_from starts from that ground state, whose runs its time leaves out, and so does one with relaxed_again_from, which then relaxes the crystal by its own method. Runs on elements and free atoms, which many crystals share, are mostly left out too. Machines differ, so like runs' times can differ severalfold. K-points are counted before symmetry."], "calculated": {"the local density approximation": [{"method": "LDA", "program": "our DFT code", "structure_from": "LDA", "calculation": "the dielectric response", "qualified_as": {"refractive index": "of the electrons alone, at long wavelengths", "birefringence": "of the electrons alone, at long wavelengths; in size"}, "values": {"static permittivity": 8.99, "electronic permittivity": 2.86, "refractive index": 1.69, "birefringence": 0.194}, "details": {"static permittivity": "a mean over directions, with 9.3 along a and 8.36 along c of the calculated R-3c cell", "electronic permittivity": "a mean over directions, with 3.07 along a and 2.43 along c of the calculated R-3c cell", "refractive index": "a mean over directions, with 1.75 along a and 1.56 along c of the calculated R-3c cell"}, "vCPU_hours": 0.053, "longest_run": "Our DFT code, LDA DFPT Γ-point phonons, permittivity and Born charges with their ground state (10 atoms, 108 k-points): 48 s on 4 vCPUs (AMD EPYC)"}], "GGAs": [{"method": "BLYP", "program": "our DFT code", "structure_from": "BLYP", "calculation": "the dielectric response", "qualified_as": {"refractive index": "of the electrons alone, at long wavelengths", "birefringence": "of the electrons alone, at long wavelengths; in size"}, "values": {"static permittivity": 8.14, "electronic permittivity": 2.68, "refractive index": 1.64, "birefringence": 0.183}, "details": {"static permittivity": "a mean over directions, with 8.73 along a and 6.95 along c of the calculated R-3c cell", "electronic permittivity": "a mean over directions, with 2.88 along a and 2.29 along c of the calculated R-3c cell", "refractive index": "a mean over directions, with 1.7 along a and 1.51 along c of the calculated R-3c cell"}, "vCPU_hours": 0.089, "longest_run": "Our DFT code, BLYP DFPT Γ-point phonons, permittivity and Born charges with their ground state (10 atoms, 108 k-points): 20 s on 16 vCPUs (AMD EPYC)"}, {"method": "PBE", "program": "our DFT code", "structure_from": "PBE", "calculation": "the dielectric response", "qualified_as": {"refractive index": "of the electrons alone, at long wavelengths", "birefringence": "of the electrons alone, at long wavelengths; in size"}, "values": {"static permittivity": 8.55, "electronic permittivity": 2.72, "refractive index": 1.65, "birefringence": 0.186}, "details": {"static permittivity": "a mean over directions, with 9.13 along a and 7.38 along c of the calculated R-3c cell", "electronic permittivity": "a mean over directions, with 2.92 along a and 2.32 along c of the calculated R-3c cell", "refractive index": "a mean over directions, with 1.71 along a and 1.52 along c of the calculated R-3c cell"}, "vCPU_hours": 0.16, "longest_run": "Our DFT code, PBE DFPT Γ-point phonons, permittivity and Born charges with their ground state (10 atoms, 108 k-points): 35 s on 16 vCPUs (Intel Xeon)"}, {"method": "PBEsol", "program": "our DFT code", "structure_from": "PBEsol", "calculation": "the dielectric response", "qualified_as": {"refractive index": "of the electrons alone, at long wavelengths", "birefringence": "of the electrons alone, at long wavelengths; in size"}, "values": {"static permittivity": 8.8, "electronic permittivity": 2.8, "refractive index": 1.67, "birefringence": 0.189}, "details": {"static permittivity": "a mean over directions, with 9.32 along a and 7.78 along c of the calculated R-3c cell", "electronic permittivity": "a mean over directions, with 3 along a and 2.38 along c of the calculated R-3c cell", "refractive index": "a mean over directions, with 1.73 along a and 1.54 along c of the calculated R-3c cell"}, "vCPU_hours": 0.051, "longest_run": "Our DFT code, PBEsol DFPT Γ-point phonons, permittivity and Born charges with their ground state (10 atoms, 108 k-points): 46 s on 4 vCPUs (AMD EPYC)"}, {"method": "revPBE", "program": "our DFT code", "structure_from": "revPBE", "calculation": "the dielectric response", "qualified_as": {"refractive index": "of the electrons alone, at long wavelengths", "birefringence": "of the electrons alone, at long wavelengths; in size"}, "values": {"static permittivity": 8.79, "electronic permittivity": 2.66, "refractive index": 1.63, "birefringence": 0.182}, "details": {"static permittivity": "a mean over directions, with 9.43 along a and 7.52 along c of the calculated R-3c cell", "electronic permittivity": "a mean over directions, with 2.86 along a and 2.27 along c of the calculated R-3c cell", "refractive index": "a mean over directions, with 1.69 along a and 1.51 along c of the calculated R-3c cell"}, "vCPU_hours": 0.076, "longest_run": "Our DFT code, revPBE DFPT Γ-point phonons, permittivity and Born charges with their ground state (10 atoms, 108 k-points): 17 s on 16 vCPUs (AMD EPYC)"}, {"method": "RPBE", "program": "our DFT code", "structure_from": "RPBE", "calculation": "the dielectric response", "qualified_as": {"refractive index": "of the electrons alone, at long wavelengths", "birefringence": "of the electrons alone, at long wavelengths; in size"}, "values": {"static permittivity": 8.88, "electronic permittivity": 2.65, "refractive index": 1.63, "birefringence": 0.181}, "details": {"static permittivity": "a mean over directions, with 9.52 along a and 7.6 along c of the calculated R-3c cell", "electronic permittivity": "a mean over directions, with 2.84 along a and 2.26 along c of the calculated R-3c cell", "refractive index": "a mean over directions, with 1.68 along a and 1.5 along c of the calculated R-3c cell"}, "vCPU_hours": 0.16, "longest_run": "Our DFT code, RPBE DFPT Γ-point phonons, permittivity and Born charges with their ground state (10 atoms, 108 k-points): 35 s on 16 vCPUs (Intel Xeon)"}], "GGAs with dispersion forces": [{"method": "PBE+D3", "program": "our DFT code", "structure_from": "PBE+D3", "calculation": "the dielectric response", "qualified_as": {"refractive index": "of the electrons alone, at long wavelengths", "birefringence": "of the electrons alone, at long wavelengths; in size"}, "values": {"static permittivity": 8.65, "electronic permittivity": 2.75, "refractive index": 1.66, "birefringence": 0.19}, "details": {"static permittivity": "a mean over directions, with 9.13 along a and 7.7 along c of the calculated R-3c cell", "electronic permittivity": "a mean over directions, with 2.95 along a and 2.34 along c of the calculated R-3c cell", "refractive index": "a mean over directions, with 1.72 along a and 1.53 along c of the calculated R-3c cell"}, "vCPU_hours": 0.056, "longest_run": "Our DFT code, PBE+D3 DFPT Γ-point phonons, permittivity and Born charges with their ground state (10 atoms, 108 k-points): 50 s on 4 vCPUs (AMD EPYC)"}, {"method": "revPBE+D3", "program": "our DFT code", "structure_from": "revPBE+D3", "calculation": "the dielectric response", "qualified_as": {"refractive index": "of the electrons alone, at long wavelengths", "birefringence": "of the electrons alone, at long wavelengths; in size"}, "values": {"static permittivity": 8.79, "electronic permittivity": 2.72, "refractive index": 1.65, "birefringence": 0.19}, "details": {"static permittivity": "a mean over directions, with 9.23 along a and 7.91 along c of the calculated R-3c cell", "electronic permittivity": "a mean over directions, with 2.92 along a and 2.31 along c of the calculated R-3c cell", "refractive index": "a mean over directions, with 1.71 along a and 1.52 along c of the calculated R-3c cell"}, "vCPU_hours": 0.054, "longest_run": "Our DFT code, revPBE+D3 DFPT Γ-point phonons, permittivity and Born charges with their ground state (10 atoms, 108 k-points): 49 s on 4 vCPUs (AMD EPYC)"}], "meta-GGAs": [{"method": "r²SCAN", "program": "our DFT code", "structure_from": "r²SCAN", "calculation": "the dielectric response", "qualified_as": {"refractive index": "of the electrons alone, at long wavelengths", "birefringence": "of the electrons alone, at long wavelengths; in size"}, "values": {"static permittivity": 8.45, "electronic permittivity": 2.63, "refractive index": 1.62, "birefringence": 0.171}, "details": {"static permittivity": "a mean over directions, with 8.86 along a and 7.64 along c of the calculated R-3c cell", "electronic permittivity": "a mean over directions, with 2.81 along a and 2.26 along c of the calculated R-3c cell", "refractive index": "a mean over directions, with 1.68 along a and 1.5 along c of the calculated R-3c cell"}, "vCPU_hours": 0.14, "longest_run": "Our DFT code, r²SCAN DFPT Γ-point phonons, permittivity and Born charges with their ground state (10 atoms, 108 k-points): 32 s on 16 vCPUs (AMD EPYC)"}, {"method": "r²SCAN", "program": "VASP 6.6.1", "structure_from": "r²SCAN", "calculation": "the dielectric response", "qualified_as": {"refractive index": "of the electrons alone, at long wavelengths", "birefringence": "of the electrons alone, at long wavelengths; in size"}, "notes": ["VASP calculated the response to a field from finite fields, and the vibrations at Γ from displacements in r²SCAN, for the crystal as our DFT code relaxed it."], "values": {"static permittivity": 8.51, "electronic permittivity": 2.63, "refractive index": 1.62, "birefringence": 0.17}, "details": {"static permittivity": "a mean over directions, with 8.92 along a and 7.68 along c of the calculated R-3c cell", "electronic permittivity": "a mean over directions, with 2.81 along a and 2.26 along c of the calculated R-3c cell", "refractive index": "a mean over directions, with 1.68 along a and 1.5 along c of the calculated R-3c cell"}}, {"method": "r²SCAN", "program": "our DFT code", "structure_from": "r²SCAN+rVV10", "calculation": "the dielectric response", "qualified_as": {"refractive index": "of the electrons alone, at long wavelengths", "birefringence": "of the electrons alone, at long wavelengths; in size"}, "values": {"electronic permittivity": 2.64, "refractive index": 1.63, "birefringence": 0.173}, "details": {"electronic permittivity": "a mean over directions, with 2.82 along a and 2.27 along c of the calculated R-3c cell", "refractive index": "a mean over directions, with 1.68 along a and 1.51 along c of the calculated R-3c cell"}, "vCPU_hours": 3.5, "longest_run": "Our DFT code, r²SCAN+rVV10 finite-difference Γ-point phonons with their ground state (10 atoms, 108 k-points): 12 min on 16 vCPUs (AMD EPYC)", "time_is_shared_with": ["r²SCAN+rVV10"]}, {"method": "r²SCAN", "program": "our DFT code", "structure_from": "r²SCAN+D4", "calculation": "the dielectric response", "qualified_as": {"refractive index": "of the electrons alone, at long wavelengths", "birefringence": "of the electrons alone, at long wavelengths; in size"}, "values": {"electronic permittivity": 2.63, "refractive index": 1.62, "birefringence": 0.172}, "details": {"electronic permittivity": "a mean over directions, with 2.82 along a and 2.27 along c of the calculated R-3c cell", "refractive index": "a mean over directions, with 1.68 along a and 1.51 along c of the calculated R-3c cell"}, "vCPU_hours": 0.22, "longest_run": "Our DFT code, r²SCAN+D4 finite-difference Γ-point phonons with their ground state (10 atoms, 108 k-points): 40 s on 16 vCPUs (AMD EPYC)", "time_is_shared_with": ["r²SCAN+D4"]}, {"method": "r²SCAN+D3", "program": "our DFT code", "structure_from": "r²SCAN+D3", "calculation": "the dielectric response", "qualified_as": {"refractive index": "of the electrons alone, at long wavelengths", "birefringence": "of the electrons alone, at long wavelengths; in size"}, "values": {"static permittivity": 8.66, "electronic permittivity": 2.64, "refractive index": 1.62, "birefringence": 0.172}, "details": {"static permittivity": "a mean over directions, with 8.98 along a and 8.02 along c of the calculated R-3c cell", "electronic permittivity": "a mean over directions, with 2.82 along a and 2.27 along c of the calculated R-3c cell", "refractive index": "a mean over directions, with 1.68 along a and 1.51 along c of the calculated R-3c cell"}, "vCPU_hours": 0.2, "longest_run": "Our DFT code, r²SCAN+D3 DFPT Γ-point phonons, permittivity and Born charges with their ground state (10 atoms, 108 k-points): 45 s on 16 vCPUs (AMD EPYC)"}, {"method": "r²SCAN+D4", "program": "our DFT code", "structure_from": "r²SCAN+D4", "calculation": "the dielectric response", "values": {"static permittivity": 8.57}, "details": {"static permittivity": "a mean over directions, with 8.93 along a and 7.85 along c of the calculated R-3c cell"}, "vCPU_hours": 0.22, "longest_run": "Our DFT code, r²SCAN+D4 finite-difference Γ-point phonons with their ground state (10 atoms, 108 k-points): 40 s on 16 vCPUs (AMD EPYC)", "time_is_shared_with": ["r²SCAN"]}, {"method": "r²SCAN+rVV10", "program": "our DFT code", "structure_from": "r²SCAN+rVV10", "calculation": "the dielectric response", "values": {"static permittivity": 8.86}, "details": {"static permittivity": "a mean over directions, with 9.11 along a and 8.36 along c of the calculated R-3c cell"}, "vCPU_hours": 3.5, "longest_run": "Our DFT code, r²SCAN+rVV10 finite-difference Γ-point phonons with their ground state (10 atoms, 108 k-points): 12 min on 16 vCPUs (AMD EPYC)", "time_is_shared_with": ["r²SCAN"]}], "hybrid functionals": [{"method": "B3LYP", "program": "our DFT code", "structure_from": "B3LYP", "calculation": "the dielectric response", "qualified_as": {"refractive index": "of the electrons alone, at long wavelengths", "birefringence": "of the electrons alone, at long wavelengths; in size"}, "notes": ["The force constants come from a coarser k-mesh than usual, and are corrected by the change that r²SCAN shows between the two."], "values": {"static permittivity": 7.51, "electronic permittivity": 2.52, "refractive index": 1.59, "birefringence": 0.16}, "details": {"static permittivity": "a mean over directions, with 7.97 along a and 6.58 along c of the calculated R-3c cell", "electronic permittivity": "a mean over directions, with 2.68 along a and 2.18 along c of the calculated R-3c cell", "refractive index": "a mean over directions, with 1.64 along a and 1.48 along c of the calculated R-3c cell"}, "vCPU_hours": 1.4, "longest_run": "Our DFT code, B3LYP DFPT Γ-point phonons with their ground state (10 atoms, 4×4×4 k-mesh): 3.3 min on 16 vCPUs (AMD EPYC)"}, {"method": "HSE06", "program": "our DFT code", "structure_from": "HSE06", "calculation": "the dielectric response", "qualified_as": {"refractive index": "of the electrons alone, at long wavelengths", "birefringence": "of the electrons alone, at long wavelengths; in size"}, "values": {"static permittivity": 7.8, "electronic permittivity": 2.52, "refractive index": 1.59, "birefringence": 0.159}, "details": {"static permittivity": "a mean over directions, with 8.23 along a and 6.94 along c of the calculated R-3c cell", "electronic permittivity": "a mean over directions, with 2.69 along a and 2.19 along c of the calculated R-3c cell", "refractive index": "a mean over directions, with 1.64 along a and 1.48 along c of the calculated R-3c cell"}, "vCPU_hours": 4.9, "longest_run": "Our DFT code, HSE06 DFPT permittivity and Born charges with their ground state (10 atoms, 25 k-points, 72-point k-mesh for the field's response in a reduced basis, 3×3×3 k-mesh for the exact exchange in that response): 6.3 min on 32 vCPUs (AMD EPYC)"}, {"method": "HSE06+D3", "program": "our DFT code", "structure_from": "HSE06+D3", "calculation": "the dielectric response", "qualified_as": {"refractive index": "of the electrons alone, at long wavelengths", "birefringence": "of the electrons alone, at long wavelengths; in size"}, "values": {"static permittivity": 7.98, "electronic permittivity": 2.55, "refractive index": 1.6, "birefringence": 0.163}, "details": {"static permittivity": "a mean over directions, with 8.28 along a and 7.38 along c of the calculated R-3c cell", "electronic permittivity": "a mean over directions, with 2.72 along a and 2.21 along c of the calculated R-3c cell", "refractive index": "a mean over directions, with 1.65 along a and 1.49 along c of the calculated R-3c cell"}, "vCPU_hours": 5.2, "longest_run": "Our DFT code, HSE06+D3 DFPT Γ-point phonons with their ground state (10 atoms, 108 k-points): 10 min on 16 vCPUs (Intel Xeon)"}, {"method": "HSEsol", "program": "our DFT code", "structure_from": "HSEsol", "calculation": "the dielectric response", "qualified_as": {"refractive index": "of the electrons alone, at long wavelengths", "birefringence": "of the electrons alone, at long wavelengths; in size"}, "values": {"static permittivity": 7.96, "electronic permittivity": 2.57, "refractive index": 1.6, "birefringence": 0.162}, "details": {"static permittivity": "a mean over directions, with 8.32 along a and 7.24 along c of the calculated R-3c cell", "electronic permittivity": "a mean over directions, with 2.74 along a and 2.23 along c of the calculated R-3c cell", "refractive index": "a mean over directions, with 1.66 along a and 1.49 along c of the calculated R-3c cell"}, "vCPU_hours": 4.2, "longest_run": "Our DFT code, HSEsol DFPT Γ-point phonons with their ground state (10 atoms, 108 k-points): 8.2 min on 16 vCPUs (AMD EPYC)"}, {"method": "PBE0", "program": "our DFT code", "structure_from": "PBE0", "calculation": "the dielectric response", "qualified_as": {"refractive index": "of the electrons alone, at long wavelengths", "birefringence": "of the electrons alone, at long wavelengths; in size"}, "values": {"static permittivity": 7.79, "electronic permittivity": 2.52, "refractive index": 1.59, "birefringence": 0.158}, "details": {"static permittivity": "a mean over directions, with 8.21 along a and 6.95 along c of the calculated R-3c cell", "electronic permittivity": "a mean over directions, with 2.68 along a and 2.19 along c of the calculated R-3c cell", "refractive index": "a mean over directions, with 1.64 along a and 1.48 along c of the calculated R-3c cell"}, "vCPU_hours": 1.8, "longest_run": "Our DFT code, PBE0 DFPT Γ-point phonons with their ground state (10 atoms, 108 k-points): 5.7 min on 16 vCPUs (AMD EPYC)"}, {"method": "r²SCAN0", "program": "our DFT code", "structure_from": "r²SCAN0", "calculation": "the dielectric response", "qualified_as": {"refractive index": "of the electrons alone, at long wavelengths", "birefringence": "of the electrons alone, at long wavelengths; in size"}, "values": {"static permittivity": 7.83, "electronic permittivity": 2.48, "refractive index": 1.57, "birefringence": 0.15}, "details": {"static permittivity": "a mean over directions, with 8.12 along a and 7.25 along c of the calculated R-3c cell", "electronic permittivity": "a mean over directions, with 2.63 along a and 2.17 along c of the calculated R-3c cell", "refractive index": "a mean over directions, with 1.62 along a and 1.47 along c of the calculated R-3c cell"}, "vCPU_hours": 2.1, "longest_run": "Our DFT code, r²SCAN0 DFPT Γ-point phonons with their ground state (10 atoms, 108 k-points): 6.9 min on 16 vCPUs (AMD EPYC)"}, {"method": "r²SCANh", "program": "our DFT code", "structure_from": "r²SCANh", "calculation": "the dielectric response", "qualified_as": {"refractive index": "of the electrons alone, at long wavelengths", "birefringence": "of the electrons alone, at long wavelengths; in size"}, "values": {"static permittivity": 8.17, "electronic permittivity": 2.56, "refractive index": 1.6, "birefringence": 0.161}, "details": {"static permittivity": "a mean over directions, with 8.52 along a and 7.46 along c of the calculated R-3c cell", "electronic permittivity": "a mean over directions, with 2.72 along a and 2.22 along c of the calculated R-3c cell", "refractive index": "a mean over directions, with 1.65 along a and 1.49 along c of the calculated R-3c cell"}, "vCPU_hours": 3.3, "longest_run": "Our DFT code, r²SCANh DFPT Γ-point phonons with their ground state (10 atoms, 108 k-points): 12 min on 16 vCPUs (Intel Xeon)"}]}}